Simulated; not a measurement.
{"formula": "YSc2Sn", "space_group": "Cmcm", "property": "magnetic ground state among collinear orders", "method": {"name": "r²SCAN", "program": "dft", "known_error": "On metals with no moment on V to Ni or in an f shell in our tests, it told rightly whether a magnet has a net moment or is an antiferromagnet in 4 of 7, gave moments to 7 of 18 that have no magnetic order, and made weak magnets' moments several times too large. Its competing phases and elements may have used any of our builds. Put on one zero, their energies agreed within 0.13 meV per atom in nine of ten, but about one magnetic run in fifty ended in another state."}, "notes": ["The moments are spins alone, and a site's is that within a sphere whose radius is about 0.4 of its atom's shortest bond.", "A label such as Sc1 counts that element's sites, in the structure's order.", "The values with spin–orbit coupling rest on a further run, with no atom moved and the spins started along c. All the others leave it out.", "r²SCAN can give a metal moments that are too large, or that the real one lacks, and can choose the wrong order."], "caution": "Some of these results are doubtful; see the notes after them.", "structure": {"cell": {"a": 4.401, "b": 21.272, "c": 4.495}, "sites": [["Y", "4c", 0, 0.1898, 0.25], ["Sc", "4c", 0, 0.56, 0.25], ["Sc", "4c", 0, 0.945, 0.25], ["Sn", "4c", 0, 0.3401, 0.25]], "relaxed_in": "r²SCAN", "starting_structure": "a calculated one from the Alexandria database"}, "values": {"magnetic_order": "antiferromagnetic", "kind_of_order_is_decided_in_this_method": true, "net_moment_μB_per_formula_unit": 0.0, "site_moments_μB": {"Sc1": [0.3, -0.3]}, "with_spin_orbit": {"sizes_of_spin_moments_μB": {"Sc": {"from": 0.0, "to": 0.29}}}, "without_it_on_the_same_k_points": {"sizes_of_spin_moments_μB": {"Sc": {"from": 0.0, "to": 0.29}}}, "list_of_orders": [{"order": "the ground state's order (spins opposed in none of the Sc1–Sc1 pairs at 3.41 Å, all at 4.42 Å and none at 4.46 Å)", "energy_meV_per_magnetic_atom": -14.5}, {"order": "spins opposed in none of the Sc1–Sc2 pairs at 3.14 Å, none of the Sc1–Sc1 pairs at 3.41 Å, none at 4.42 Å, none at 4.46 Å and all of the Sc1–Sc2 pairs at 8.20 Å", "energy_meV_per_magnetic_atom": -1.8}, {"order": "parallel spins", "energy_meV_per_magnetic_atom": 0}]}, "ground_state": {"method": "r²SCAN", "program": "dft", "energy_above_hull_meV_per_atom": 23}, "notes_on_the_results": {"notes": ["By their coarse meshes of k-points, the list's energies can be several meV off.", "Spins are parallel out to 3.40 Å, and opposed in all of the Sc1–Sc1 pairs at 4.40 Å and in none at 4.49 Å. The spins form alternating (110) layers, 4.3 Å apart.", "This is the lowest state found from 21 collinear starts. The list's distances and energies, per magnetic atom, are from rougher runs with fewer k-points, on the structure relaxed from parallel spins. With the two compared states relaxed and with the full k-points, this state lies 16.1 meV per magnetic atom below parallel spins. The list leaves out further states, from +1.7 up. The atoms that count as magnetic here are half of the Sc."]}}